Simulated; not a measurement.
{"formula": "Y2Te3", "space_group": "R-3m", "property": "relaxed structure and formation energy", "method": {"name": "r²SCAN+rVV10", "program": "dft", "known_error": "On layered crystals in our tests, it missed measured formation enthalpies by 0.08 eV per atom and volumes by 1.9% on average. Its competing phases and elements may have used any of our builds. Put on one zero, their energies agreed within 0.13 meV per atom in nine of ten, but about one magnetic run in fifty ended in another state."}, "notes": ["A learned potential took the relaxation's first steps, and DFT finished it. No distortion of lower symmetry was looked for, except any that an order of spins or orbitals brings, so the crystal may be unstable against one.", "The values with spin–orbit coupling rest on a further run, with no atom moved. All the others leave it out.", "The hull is built from a list of measured and predicted phases of these elements, in the same method. Most of those were relaxed by a learned potential and then loosely by DFT, which in a few left the potential's cell as it was.", "In our tests the cohesive energies of 22 transition metals missed by 0.4 eV per atom on average, and a compound carries its elements' errors in proportion.", "A label such as Te1 counts that element's sites, in the structure's order.", "The formation energy is relative to hcp Y (ferromagnetic in r²SCAN+rVV10, unlike the real metal; the moments lower that metal by about 40 meV per Y atom) and trigonal Te.", "The gap in r²SCAN+rVV10 is typically 20 to 30% too narrow, by our tests.", "With spin–orbit coupling a gap in r²SCAN+rVV10 is usually too narrow, so it needn't be nearer the real one than the gap without."], "values": {"formation_energy_eV_per_atom": -1.611, "energy_above_hull_meV_per_atom": 74, "cohesive_energy_eV_per_atom": 4.85, "band_gap_eV": 1.22, "gap_is_direct": false, "least_direct_gap_eV": 1.92, "density_g_per_cm3": 5.39, "volume_Å3_per_atom": 34.56, "magnetic_order": "none", "formation_energy_with_spin_orbit_eV_per_atom": -1.602, "band_gap_with_spin_orbit_eV": 1.01, "least_direct_gap_with_spin_orbit_eV": 1.75, "dimensions_of_bonding": 2, "is_polar": false, "nearest_neighbours_Å": {"Y–Te": 2.97}, "neighbours": {"Y": "6 Te (3 at 2.97 and 3 at 3.22 Å) [YTe₆ octahedron, angles 85 to 95°]", "Te1": "6 Y at 3.22 Å", "Te2": "3 Y at 2.97 Å"}, "lowest_mixture_of_other_formulas": [{"formula": "Y5Te7", "space_group": "C2/m", "share_of_atoms": 0.8, "formation_energy_eV_per_atom": -1.649, "structure_is_by_analogy": true}, {"formula": "YTe2", "space_group": "Immm", "share_of_atoms": 0.2, "formation_energy_eV_per_atom": -1.395, "structure_is_from": "Alexandria"}], "energy_above_that_mixture_meV_per_atom": -12}, "structure": {"cell": {"a": 4.365, "c": 31.413}, "sites": [["Y", "6c", 0, 0, 0.3969], ["Te", "3a", 0, 0, 0], ["Te", "6c", 0, 0, 0.2196]], "relaxed_in": "r²SCAN+rVV10", "before_relaxation": {"source": "a calculated one from the Alexandria database", "space_group": "R-3m", "cell": {"a": 4.389, "c": 32.663}, "sites": [["Y", "6c", 0, 0, 0.3949], ["Te", "3a", 0, 0, 0], ["Te", "6c", 0, 0, 0.2232]]}}, "notes_on_the_results": {"notes": ["Through its 6 Te, Y shares edges with 9 Y, and corners with 3 Y (Y–Te–Y 180°).", "The strongest bonds, judged by their lengths, form layers, and the shortest contact between those is Te–Te at 4.17 Å.", "The crystal lies 74 meV per atom above another structure of this formula, one from the Materials Project in space group Fddd. That structure has a formation energy of −1.685 eV per atom and 34.6 Å³ per atom, and is listed with 20 atoms in its primitive cell. On its own mesh of k-points, that structure's gap is 0.9 eV in r²SCAN+rVV10 (a full calculation, which looks between those k-points, may find it up to 1 eV narrower, or closed). The Materials Project or the COD lists a sample in that space group.", "No moments survive from a start with parallel spins.", "The band gap is indirect, from a point near k = (0.03, 0.03, 0) to the zone-boundary point k = (0.5, 0, 0.5). The least direct gap lies at the zone-boundary point k = (0.5, 0, 0.5). Here k is in the reciprocal axes of the conventional cell."]}, "run_times": {"relaxation_and_ground_state": ["The learned potential PET-MAD, first guess at the structure, which DFT may not use (5 atoms): 19 s on 4 vCPUs (Intel Xeon).", "r²SCAN+rVV10 single point, 2 runs (5 atoms): 6 s (49 k-points) and 7 s (50 k-points, spin-polarised) on 4 vCPUs (Intel Xeon).", "r²SCAN+rVV10 relaxation (5 atoms, 50 k-points, 7 steps): 15 s on 4 vCPUs (Intel Xeon).", "r²SCAN+rVV10 relaxation (5 atoms, 338 k-points, 5 steps): 9 s on 16 vCPUs (Intel Xeon).", "r²SCAN+rVV10 single point with band energies, 3 runs (5 atoms, 64 k-points): from 7 s (bands at 19 k-points) to 10 s (bands at 49 k-points) on 4 vCPUs (Intel Xeon), summing to 26 s.", "r²SCAN+rVV10+SOC single point with band energies (5 atoms, 49 k-points, bands at 9 k-points): 12 s on 4 vCPUs (Intel Xeon).", "r²SCAN+rVV10+SOC single point with band energies (5 atoms, 49 k-points, with a search for the band edges over many further k-points): 6 s on 16 vCPUs (Intel Xeon).", "Together these used 9.7 vCPU-minutes."]}}